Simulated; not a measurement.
{"formula": "La6Sn2TeSe3", "space_group": "C2/m", "property": "band gap", "method": {"name": "HSE06, without phonons or spin–orbit coupling, but for the values that name the coupling", "program": "dft", "known_error": "In our tests HSE06 closed several narrow gaps, of up to 0.3 eV, and an optical one of 0.75 eV. A zero can also be false where the real crystal has a lower symmetry."}, "notes": ["The calculation keeps the crystal's symmetry, so it could miss a gap that needs orbitals or charges to order, or atoms to pair."], "structure": {"cell": {"a": 19.431, "b": 4.489, "c": 8.914, "beta": 102.59}, "sites": [["La", "4i", 0.1655, 0, 0.5869], ["La", "4i", 0.1708, 0, 0.0827], ["La", "4i", 0.4995, 0, 0.2624], ["Sn", "4i", 0.3346, 0, 0.6691], ["Te", "2a", 0, 0, 0], ["Se", "2c", 0, 0, 0.5], ["Se", "4i", 0.3347, 0, 0.1655]], "relaxed_in": "r²SCAN+rVV10", "starting_structure": "a calculated one from the Alexandria database"}, "values": {"band_gap_eV": 0.0, "band_gap_with_spin_orbit_eV": 0.0}, "ground_state": {"method": "r²SCAN+rVV10", "program": "dft", "energy_above_hull_meV_per_atom": 23, "band_gap_eV": 0.0, "band_gap_with_spin_orbit_eV": 0.0, "magnetic_order": "none"}, "notes_on_the_results": {"notes": ["When HSE06 is made self-consistent with spin–orbit coupling, there is still no gap."]}, "run_times": {"this_property": ["HSE06 single point with band energies (12 atoms, 36 k-points, bands at 11 k-points): 43 s on 16 vCPUs (AMD EPYC).", "r²SCAN+SOC single point with band energies (12 atoms, 80 k-points, with a search for the band edges over many further k-points): 41 s on 16 vCPUs (AMD EPYC).", "HSE06+SOC single point with band energies (12 atoms, 36 k-points, bands at 3 k-points): 3.2 min on 32 vCPUs (AMD EPYC).", "r²SCAN single point (12 atoms, 24 k-points): 14 s on 4 vCPUs (AMD EPYC).", "r²SCAN single point (12 atoms, 270 k-points): 16 s on 16 vCPUs (AMD EPYC).", "r²SCAN single point with band energies (12 atoms, 135 k-points, bands at 204 k-points): 21 s on 16 vCPUs (AMD EPYC).", "Together these used 2.3 vCPU-hours."]}}